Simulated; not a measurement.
{"property": "binding of a point defect to a dislocation", "host": "SiC", "host_structure": "zinc-blende", "dislocation": "90° Shockley partial", "burgers_vector": "1/6⟨112⟩, 1.78 Å long", "line": "⟨110⟩", "glide_plane": "{111}", "core": "Si core", "form": "glide set, with the double-period reconstruction", "defect": "interstitial B", "series": ["Interstitials at the 90° Shockley partial (Si core; double period) in 3C-SiC, by defect", "Interstitial B at the dislocations of 3C-SiC, by dislocation"], "definition": "The defect's energy in the perfect crystal less that at its best place found at the core, each over the same cell without it, so that a positive value means attraction. The defect is defined by the atoms added and removed, and may take any shape. The main value has the Fermi level at the middle of each method's own gap, and on each side the charge that HSE06 makes stable there, among those found. The cores' own bands keep their filling.", "cell": "A periodic cell of 576 atoms, 12.3 Å long along the line, has two straight dislocations of opposite sign, joined by a ribbon of intrinsic stacking fault. Each lies 15 Å from the nearest other, and the cell was strained to cancel its mean stress, except along the line. The two cores are chemically unlike. One dislocation takes the defect.", "method": "Plane-wave PAW DFT in our DFT code, at 0 K, with no vibrations or spin–orbit coupling. Every run has a cutoff of 330 eV (the middle of its fade, and below the program's default for many elements) and Gaussian smearing of 0.01 eV. r²SCAN relaxed the structures, at its own lattice. The values in HSE06 and a dielectric-dependent r²SCAN hybrid (15.3% exact exchange, which is 1/ε∞ in r²SCAN) are single points on those. Each supercell's energy follows our DFT code's search for lower electronic states, magnetic ones included. The reference is a perfect supercell of 576 atoms with the same length along the line. Forces are under 0.02 eV/Å, at the k-point (¼, ¼, ¼). Charged cells have Kumagai and Oba's correction, with r²SCAN's static permittivity (a mean of 9.8), and the two cells are aligned by the potential at the atoms farthest from the cores. A charge counts only where our own test finds its carriers bound to the defect, and not spread through the cell or along a core. A carrier that only a hybrid's own relaxation would trap is missed.", "search": "At the core the learned potential PET-MAD made 96 relaxations, from unlike hollows and other places and from random leaps. At each charge of the main search another learned potential relaxed 76 starts. In 280 more in all, the interstitial had changed places with a near atom. DFT relaxed 26 structures: the lowest of those, and at other charges its own lowest and some with a bond opened. The perfect crystal was searched likewise, with 17 in DFT.", "known_errors": "This kind of calculation missed its small check against measurements. In Si, r²SCAN binds neutral O 44% and neutral B 90% more strongly than measured, and neutral Au 53% more weakly, though measurements average over sites. A weaker check of sites, mostly against images of nitride alloys, passed with 9 of 10: in eight cases in GaN, AlN and diamond (four from one experiment) r²SCAN puts the solute on the observed side of the core, as its size alone would, and in GaN it picks the dislocation that gathers more Al, but not the one that gathers more Mg. Binding energies in other hosts, and the charge levels, are unchecked. In 15 repeats, a cell with 1.8 times the atoms changed r²SCAN's binding by 0.025 eV (3%) on average, and by up to 0.08 eV (20%) for a charged dopant in GaAs. In 5, a longer line changed it by 0.016 eV (1%) on average. In 29 random cases, two searches from different seeds, one twice as wide and neither with exchanges of atoms, gave main values within 0.05 eV in 25. For a vacancy and an interstitial in SiC they differed by 0.6 and 0.7 eV (19 and 66%). In 6 cases the energy at some charge differed by over 0.1 eV, so the other charges and the levels are less sure. On 67 bindings in 14 semiconductors, r²SCAN in VASP differed by 0.024 eV (2%) on average, and at most by 0.18 eV (43%), for Cu in InP. That leaves out five in which VASP ended in another spin state, and those in which it gave no value. In 58 tests of r²SCAN, PBEsol and RPBE on small cells, these settings gave forces within 0.5% of those at 600 eV with the default cores.", "charge": {"at_the_core": 1, "in_the_perfect_crystal": 3}, "binding_energy_eV": {"r²SCAN": 2.98, "HSE06": 2.5, "dielectric-dependent r²SCAN hybrid": 2.83}, "by_charge": {"+3": {"r²SCAN at the core": "1 C at 1.40 Å, 0.0 μB", "r²SCAN in the perfect crystal": "4 C at 1.74–1.75 Å, 0.0 μB", "binding_eV": {"r²SCAN": 1.38, "HSE06": 1.08}}, "+2": {"r²SCAN at the core": "1 C at 1.45 Å, 1.0 μB", "r²SCAN in the perfect crystal": "3 C + 3 Si at 1.65–2.05 Å, 1.0 μB", "binding_eV": {"r²SCAN": 2.27, "HSE06": 2.03}}, "+1": {"r²SCAN at the core": "1 C at 1.50 Å, 0.0 μB", "r²SCAN in the perfect crystal": "3 C + 3 Si at 1.69–1.98 Å, 0.0 μB", "binding_eV": {"r²SCAN": 3.35, "HSE06": 3.24}}, "0": {"r²SCAN at the core": "1 C at 1.51 Å, 1.0 μB", "r²SCAN in the perfect crystal": "1 C + 1 Si at 1.37–1.78 Å, 1.0 μB, and metastable, as freeing carriers to a band gains 0.29 eV"}, "−1": {"r²SCAN at the core": "1 C + 2 Si at 1.55–1.93 Å, 0.0 μB", "r²SCAN in the perfect crystal": "1 C + 1 Si at 1.38–1.78 Å, 0.0 μB, and metastable, as freeing carriers to a band gains 0.56 eV"}, "−3": {"r²SCAN at the core": "leaves electrons in a band", "r²SCAN in the perfect crystal": "leaves electrons in a band"}}, "charge_levels": {"about": "Transitions between the charges that count, in eV above the perfect crystal's valence edge, so with no shallow, hydrogen-like ones. HSE06 has only the charges that r²SCAN makes stable, or nearly so, in or near its gap, at the core or in the crystal. The core's are given only within the window in which the clean core stays neutral, as judged by the clean array's bands and by opening a bond to trap two carriers.", "r²SCAN": {"crystal's_gap": 1.72, "in_the_perfect_crystal": {"+3/+2": 0.91, "+2/+1": 1.19}, "window": [0.52, 1.72], "at_the_core": {"+1/0": 1.36}, "binding_eV_with_the_Fermi_level_at_the_window's_ends": [2.29, 3.74]}, "HSE06": {"crystal's_gap": 2.23, "in_the_perfect_crystal": {"+3/+2": 1.39, "+2/+1": 1.58}, "window": [0.64, 2.23], "at_the_core": {"+1/0": 1.83, "0/−1": 2.07}, "binding_eV_with_the_Fermi_level_at_the_window's_ends": [1.55, 3.8]}}, "by_place": {"about": "r²SCAN's binding at each unlike place that it relaxed, with the charge +1 there and in the perfect crystal.", "columns": ["x from the core's middle (Å)", "y", "the clean site's volume (% over the crystal's)", "nearest atoms", "binding (eV)"], "rows": [[0.2, 0.3, 7.6, "1 C at 1.50 Å", 3.35], [-0.8, 0.4, 7.1, "1 C at 1.49 Å", 3.28], [-0.9, 0.2, 4.8, "1 C at 1.48 Å", 3.22], [-1.4, 4.4, "2 C at 1.50–1.66 Å", 2.82], [-1.8, 6.1, "1 C + 1 Si at 1.38–1.87 Å", 2.61]]}, "structures_in_r²SCAN": {"about": "Of the main states. Atoms are given in Å from the guest, with z along the line, and at the core y normal to {111}. The crystal's nearest neighbours are 1.89 Å apart. An interstitial's clean site is the six nearest atoms of the clean cell. A Löwdin charge depends on its basis, and suits only a comparison of the two places.", "clean_core": {"period_ang": 6.16, "in_6.16_ang_of_line": {"rings_of_3_4_5_or_7_atoms": {"5": 4, "7": 8}, "atoms_without_their_four_usual_neighbours": {"Si bonded to 3 C and 1 Si": 4}}, "shortest_and_longest_bonds_ang": {"Si–C": [1.84, 2.04], "Si–Si": [2.34, 2.34]}, "least_and_greatest_bond_angle_deg": [94, 134]}, "at_the_core": {"ang_from_the_core's_middle": 0.4, "side": "level with its middle", "clean_site's_Voronoi_volume_percent_over_the_crystal's": 7.6, "electron's_potential_energy_at_the_clean_site_over_the_far_atoms'_eV": 0.07, "host_atoms_that_moved_over_0.3_bonds": 2, "Lowdin_charge_e": -0.37, "moment_added_to_the_cell_muB": 0.0, "charge_correction_eV": 0.09, "atoms": ["B 0.00 0.00 0.00", "C -1.22 -0.36 0.80", "Si -0.69 0.52 -1.74", "Si 1.93 0.39 0.37", "Si -0.59 -2.23 0.47", "Si -0.74 0.50 2.30", "C -0.50 2.33 -1.22", "C 0.48 -2.71 -1.10", "Si -2.94 0.33 0.46", "C 2.75 -0.31 -1.15", "C 0.25 -0.31 -3.03", "C -0.51 2.29 1.97", "C 2.09 2.26 0.39", "Si -1.34 2.87 0.37", "C 2.72 -0.32 1.92", "Si 1.27 2.88 -1.17"]}, "in_the_perfect_crystal": {"nearest_atoms": "4 C at 1.74–1.75 Å", "host_atoms_that_moved_over_0.3_bonds": 0, "Lowdin_charge_e": 0.2, "moment_added_to_the_cell_muB": 0.0, "charge_correction_eV": 0.86, "atoms": ["B 0.00 0.00 0.00", "C 1.64 0.58 0.00", "C 0.00 -1.74 0.00", "C -0.83 0.58 1.42", "C -0.83 0.58 -1.43", "Si 1.88 -1.33 0.00", "Si 0.94 1.33 1.63", "Si -0.95 -1.33 1.63", "Si 0.94 1.33 -1.63", "Si -0.95 -1.33 -1.63", "Si -1.89 1.33 0.00"]}}, "run_times": ["r²SCAN relaxation of the host alone in the dipole's cell, with a search for lower electronic states, in our DFT code (576 atoms): 19 s on one H100.", "a search of a defect's sites and shapes, with the learned potential PET-MAD, 2 runs (576 atoms): 514 to 694 s each on 16 vCPUs (AMD EPYC).", "r²SCAN relaxation of the defect in the dipole's cell, with a search for lower electronic states, in our DFT code, 26 runs (577 atoms): 18 to 46 s each on one H100.", "relaxations with a learned potential, and not DFT, 21 runs (577 atoms): 9 to 30 s each on one shared H100.", "r²SCAN relaxation of the host after the guest has left, in the dipole's cell, with a search for lower electronic states, in our DFT code, 10 runs (576 atoms): 18 to 33 s each on one H100.", "HSE06 single point of the defect in the dipole's cell, with a search for lower electronic states, in our DFT code, 5 runs (577 atoms): 30 to 33 s each on one H100.", "HSE06 single point of the host alone in the dipole's cell, with a search for lower electronic states, in our DFT code (576 atoms): 29 s on one H100.", "r²SCAN relaxation of carriers that the clean core traps, in the dipole's cell, with a search for lower electronic states, in our DFT code, 2 runs (576 atoms): 20 to 21 s each on one H100.", "HSE06 single point of carriers that the clean core traps, in the dipole's cell, with a search for lower electronic states, in our DFT code (576 atoms): 29 s on one H100.", "dielectric-dependent r²SCAN hybrid single point of the defect in the dipole's cell, with a search for lower electronic states, in our DFT code (577 atoms): 39 s on one H100.", "dielectric-dependent r²SCAN hybrid single point of the host alone in the dipole's cell, with a search for lower electronic states, in our DFT code (576 atoms): 43 s on one H100.", "r²SCAN relaxation of the host alone in the perfect supercell, with a search for lower electronic states, in our DFT code (576 atoms): 245 s on 16 vCPUs (AMD EPYC).", "r²SCAN relaxation of the defect in the perfect supercell, with a search for lower electronic states, in our DFT code, 17 runs (577 atoms): 18 to 35 s each on one H100.", "HSE06 single point of the defect in the perfect supercell, with a search for lower electronic states, in our DFT code, 5 runs (577 atoms): 29 to 53 s each on one H100.", "HSE06 single point of the host alone in the perfect supercell, with a search for lower electronic states, in our DFT code (576 atoms): 29 s on one H200.", "dielectric-dependent r²SCAN hybrid single point of the defect in the perfect supercell, with a search for lower electronic states, in our DFT code (577 atoms): 39 s on one H100.", "dielectric-dependent r²SCAN hybrid single point of the host alone in the perfect supercell, with a search for lower electronic states, in our DFT code (576 atoms): 36 s on one H200."]}